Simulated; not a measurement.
{"formula": "Na2Pd3O4", "space_group": "Immm", "property": "infrared spectrum", "method": {"name": "r²SCAN, from the harmonic vibrations at Γ and the Born charges", "program": "dft", "known_error": "In our tests of r²SCAN on 200 measured infrared and Raman lines of 41 crystals, half of the frequencies were within 1.6% and nine in ten within 7%, soft ones worst, but no intensity was compared with a measurement."}, "notes": ["By symmetry, the optical modes are 4Ag + B1g + 3B2g + 4B3g, seen in Raman spectra alone; 4B1u + 4B2u + 3B3u, seen in infrared spectra alone; and Au, seen in neither.", "Only a few kinds of bond are examined in naming a mode's motion, so it may also stretch others.", "The lines are at their harmonic, transverse frequencies. Stability away from Γ wasn't calculated. Intensities are areas, averaged over directions and for a mole of the formula as it's written. A relative one has the largest as 100, and is null where symmetry forbids the line. Brackets give the direction of the field that is absorbed. Only the main shares of the kinetic energy are given."], "caution": "The crystal's structure or ground state is in some doubt; see the notes after the results.", "structure": {"cell": {"a": 3.056, "b": 5.467, "c": 13.136}, "sites": [["Na", "4i", 0, 0, 0.2018], ["Pd", "2b", 0, 0.5, 0.5], ["Pd", "4j", 0.5, 0, 0.3932], ["O", "8l", 0, 0.2464, 0.3842]], "relaxed_in": "r²SCAN", "starting_structure": "a calculated one from the Materials Project"}, "values": {"infrared_active_lines": 11, "strongest_line_cm-1": 541, "its_intensity_km_per_mol": 1403, "total_intensity_km_per_mol": 3144, "highest_polar_longitudinal_frequency_cm-1": 607, "lines": [{"frequency_cm-1": 77, "symmetry": "B2g", "relative_intensity": null, "raman_active": true, "kinetic_energy": "Pd 78%, O 18%"}, {"frequency_cm-1": 92, "symmetry": "B3g", "relative_intensity": null, "raman_active": true, "kinetic_energy": "Pd 69%, O 19%"}, {"frequency_cm-1": 162, "symmetry": "B2u (∥ b)", "relative_intensity": 6, "raman_active": false, "kinetic_energy": "Na 65%, Pd 23%"}, {"frequency_cm-1": 165, "symmetry": "B3u (∥ a)", "relative_intensity": 4, "raman_active": false, "kinetic_energy": "Pd 97%"}, {"frequency_cm-1": 174, "symmetry": "Ag", "relative_intensity": null, "raman_active": true, "kinetic_energy": "Pd 93%"}, {"frequency_cm-1": 181, "symmetry": "B1u (∥ c)", "relative_intensity": 2, "raman_active": false, "kinetic_energy": "Pd 92%"}, {"frequency_cm-1": 191, "symmetry": "B3u (∥ a)", "relative_intensity": 2, "raman_active": false, "kinetic_energy": "Na 86%"}, {"frequency_cm-1": 192, "symmetry": "B2g", "relative_intensity": null, "raman_active": true, "kinetic_energy": "Na 95%"}, {"frequency_cm-1": 204, "symmetry": "Ag", "relative_intensity": null, "raman_active": true, "kinetic_energy": "Na 95%"}, {"frequency_cm-1": 220, "symmetry": "B1u (∥ c)", "relative_intensity": 17, "raman_active": false, "kinetic_energy": "Na 84%"}, {"frequency_cm-1": 246, "symmetry": "B2u (∥ b)", "relative_intensity": 2, "raman_active": false, "kinetic_energy": "Pd 67%, Na 22%"}, {"frequency_cm-1": 250, "symmetry": "B3g", "relative_intensity": null, "raman_active": true, "kinetic_energy": "Na 88%"}, {"frequency_cm-1": 305, "symmetry": "B3g", "relative_intensity": null, "raman_active": true, "kinetic_energy": "O 95%"}, {"frequency_cm-1": 330, "symmetry": "B2u (∥ b)", "relative_intensity": 4, "raman_active": false, "kinetic_energy": "O 77%, Pd 20%", "motion": "stretches Pd–O"}, {"frequency_cm-1": 435, "symmetry": "Ag", "relative_intensity": null, "raman_active": true, "kinetic_energy": "O 94%"}, {"frequency_cm-1": 454, "symmetry": "B1g", "relative_intensity": null, "raman_active": true, "kinetic_energy": "O 100%", "motion": "stretches Pd–O"}, {"frequency_cm-1": 474, "symmetry": "B1u (∥ c)", "relative_intensity": 12, "raman_active": false, "kinetic_energy": "O 81%, Pd 19%"}, {"frequency_cm-1": 478, "symmetry": "Au", "relative_intensity": null, "raman_active": false, "kinetic_energy": "O 100%", "motion": "stretches Pd–O"}, {"frequency_cm-1": 509, "symmetry": "B2g", "relative_intensity": null, "raman_active": true, "kinetic_energy": "O 82%, Pd 17%", "motion": "stretches Pd–O"}, {"frequency_cm-1": 541, "symmetry": "B3u (∥ a)", "relative_intensity": 100, "raman_active": false, "kinetic_energy": "O 84%, Pd 15%", "motion": "stretches Pd–O"}, {"frequency_cm-1": 549, "symmetry": "B3g", "relative_intensity": null, "raman_active": true, "kinetic_energy": "O 85%, Pd 15%", "motion": "stretches Pd–O"}, {"frequency_cm-1": 555, "symmetry": "B2u (∥ b)", "relative_intensity": 75, "raman_active": false, "kinetic_energy": "O 84%, Pd 16%", "motion": "stretches Pd–O"}, {"frequency_cm-1": 572, "symmetry": "Ag", "relative_intensity": null, "raman_active": true, "kinetic_energy": "O 100%", "motion": "stretches Pd–O"}, {"frequency_cm-1": 575, "symmetry": "B1u (∥ c)", "relative_intensity": 0, "raman_active": false, "kinetic_energy": "O 97%", "motion": "stretches Pd–O"}]}, "ground_state": {"method": "r²SCAN", "program": "dft", "energy_above_hull_meV_per_atom": 0, "magnetic_order": "none"}, "notes_on_the_results": {"notes": ["The Born charges, as means over directions and each element's atoms, are 1.27 for Na, 1.37 for Pd and −1.66 for O. A line's dipole needn't follow from the mean Born charges, since their principal values run from 1.01 to 1.66 for Na, from −0.55 to 3.62 for Pd and from −2.18 to −0.80 for O.", "The remaining notes are on the crystal's structure and ground state.", "In our tests on compounds of Rh, Ir, Pd, Pt or Au with oxygen or a halogen, so narrow a gap in r²SCAN was typically 45 to 65% narrower than HSE06's, which may itself be too wide."]}, "run_times": {"this_property": ["r²SCAN DFPT Γ-point phonons, permittivity and Born charges with their ground state (9 atoms, 432 k-points, further k-points of its own for the field's response): 98 s on 16 vCPUs (Intel Xeon)."]}}